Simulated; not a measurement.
{"formula": "C20H14Br4N6O6", "space_group": "P-1", "property": "refractive index and optical absorption", "method": {"name": "r²SCAN+rVV10 by independent particles, moved to HSE06's gap, without excitons, local fields, phonons or spin–orbit coupling", "program": "dft", "known_error": "In our tests on three crystals of molecules or rare-gas atoms the refractive index was 6 to 9% too high, partly because their relaxed cells are denser than the measured ones."}, "notes": ["Local fields, which are strong in a molecule or a molecular ion, would lower the index most along its bonds, and can halve the birefringence, though they hardly changed a carbonate's.", "The onsets rest on HSE06's gap, which is too narrow in such crystals, and leave out excitons, which lower a real edge and so take back much of that error, or reverse it. In our two tests, that gap lay 0.3 and 0.4 eV above the measured edge of absorption.", "Coordinates of k are in the reciprocal axes of the conventional cell."], "caution": "The crystal's structure or ground state is in some doubt; see the notes after the results.", "structure": {"cell": {"a": 8.411, "b": 8.569, "c": 9.634, "alpha": 93.13, "beta": 112.79, "gamma": 114.37}, "sites": [["C", "2i", 0.0419, 0.1296, 0.419], ["C", "2i", 0.0813, 0.2647, 0.3262], ["C", "2i", 0.0843, 0.8886, 0.5159], ["C", "2i", 0.1262, 0.0177, 0.4351], ["C", "2i", 0.1311, 0.3425, 0.9349], ["C", "2i", 0.1884, 0.4509, 0.8432], ["C", "2i", 0.2056, 0.225, 0.9739], ["C", "2i", 0.3162, 0.4353, 0.7921], ["C", "2i", 0.3348, 0.2202, 0.9191], ["C", "2i", 0.4231, 0.1025, 0.9616], ["H", "2i", 0.0314, 0.3493, 0.9769], ["H", "2i", 0.1359, 0.5463, 0.8125], ["H", "2i", 0.1652, 0.1383, 0.0454], ["H", "2i", 0.2743, 0.5001, 0.3403], ["H", "2i", 0.3401, 0.7474, 0.2949], ["H", "2i", 0.3642, 0.5168, 0.7194], ["H", "2i", 0.4306, 0.6579, 0.2247], ["O", "2i", 0.0329, 0.7669, 0.8095], ["O", "2i", 0.2454, 0.4106, 0.4075], ["O", "2i", 0.3202, 0.6328, 0.2515], ["N", "2i", 0.3882, 0.3228, 0.8282], ["N", "2i", 0.4292, 0.0464, 0.09], ["N", "2i", 0.4933, 0.0587, 0.8709], ["Br", "2i", 0.1886, 0.73, 0.5336], ["Br", "2i", 0.2921, 0.0453, 0.3411]], "relaxed_in": "r²SCAN+rVV10", "starting_structure": "a measured one from the Crystallography Open Database"}, "values": {"refractive_index_at_long_wavelengths": 1.84, "electronic_permittivity": 3.37, "refractive_index_at_589_nm": 1.89, "refractive_index_at_589_nm_by_polarisation": {"at 64° from c": 1.6, "at 26° from c": 1.95, "at 27° from b": 2.1}, "birefringence_at_long_wavelengths": 0.433, "birefringence_at_589_nm": 0.496, "abbe_number": 19, "onset_of_direct_absorption_at_1_per_μm_eV": 3.02, "onset_above_band_gap_eV": 0.04, "onset_of_direct_absorption_at_10_per_μm_eV": 4.31, "direct_absorption_at_589_nm_per_μm": 0, "efficiency_of_an_ideal_solar_cell_0.5_μm_thick_by_direct_absorption_percent": 2.2}, "ground_state": {"method": "r²SCAN+rVV10", "program": "dft", "energy_above_hull_meV_per_atom": 332, "magnetic_order": "none"}, "notes_on_the_results": {"notes": ["Every transition is moved up by 1.19 eV, which makes the least direct gap 3.01 eV, as in HSE06. The band gap in HSE06 is 2.98 eV, and without phonons nothing is absorbed between the two.", "The transition across r²SCAN+rVV10's least direct gap, at the zone-boundary point k = (−0.5, 0.5, 0.5), is weak: its Kane energy 2|p|²/m is 0.02 eV, as a mean over polarisations. The first transition at that point whose mean Kane energy is 1 eV or more lies 1.43 eV higher.", "Some polarisation reaches 1 per μm at 3.01 eV, and each has done so by 3.63 eV. But they don't all reach it at once until 4.40 eV.", "Up to 10 eV, the mean ε₂, smoothed by 0.1 eV, has peaks of 4.4 at 4.4 eV, 3.6 at 5.5 eV and 2.8 at 6.4 eV.", "Sunlight (AM1.5G) offers 2.0 mA/cm² above the band gap of 2.98 eV, of which a film 500 nm thick on a mirror, with no reflection at its front, absorbs 0.9. With only the radiative loss of a perfect absorber with that gap, a film's efficiency would be 2.2%.", "The remaining notes are on the crystal's structure and ground state.", "Its volume ends 6% smaller than in the measured structure from which it began. The calculation leaves out thermal and zero-point expansion.", "In our tests on crystals of molecules, so narrow a gap in r²SCAN+rVV10 was typically 25 to 40% narrower than HSE06's, which may itself be too narrow."]}, "run_times": {"this_property": ["HSE06 single point with band energies (50 atoms, 3×3×3 k-mesh, bands at 8 k-points): 40 s on 32 vCPUs (Intel Xeon).", "r²SCAN+rVV10 single point with independent-particle optics (50 atoms, 36 k-points, 224 bands, k·p interpolation between the k-points): 43 s on 16 vCPUs (AMD EPYC).", "r²SCAN+rVV10 single point with independent-particle optics (50 atoms, 36 k-points, 1 k-point for the optics, 67 empty bands): 29 s on 16 vCPUs (Intel Xeon).", "Together these used 41 vCPU-minutes."]}}